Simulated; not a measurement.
{"formula": "YBO3", "space_group": "P-1", "property": "lattice thermal conductivity", "of": {"temperature_K": 600}, "method": {"name": "the phonons' Boltzmann equation with three-phonon, four-phonon and isotope scattering, and wave-like tunnelling between branches, on forces from r²SCAN", "program": "The DFT code, phono3py 4.13 and FourPhonon 1.3, with our own scripts for the force constants", "known_error": "In our test of r²SCAN near 300 K on 7 crystals with such strongly damped phonons, it was typically a factor of 1.4 from the measured value, and mostly too low."}, "notes": ["The crystal is taken as perfectly ordered, and any mixing of its elements on one kind of site, as in a solid solution, would usually lower the conductivity, and greatly if their masses differ widely.", "The conductivity is a mean over directions, for the perfect lattice as it is at 0 K, whether or not that survives to this temperature.", "The force constants were fitted to the forces in 142 randomly displaced supercells, with Born charges found by perturbation theory with r²SCAN.", "The strongest bonds set the cubic forces' share, which says little of a loosely held atom.", "The carriers' medians are weighted by the heat that each mode carries, and that of the free path needn't be the product of the other two. These medians follow whichever modes still carry the heat, so more scattering can raise them.", "Branches are counted from the lowest at each wavevector.", "The phonons' mesh has 343 wavevectors, and a listed mode's share of the heat is that of all its equivalent wavevectors together. The modes nearest Γ also stand for the longer waves that the mesh misses, so their shares, and those of the lowest frequencies, depend on the mesh. The four-phonon rates are sampled at random, so the lifetime and share of a mode that is scattered mostly that way can be far off.", "Tunnelling between branches is in the conductivity, and is left out of the shares of the heat and of the medians.", "An element's sites are numbered in the order in which the structure lists them.", "Wavevectors q are in the reciprocal axes of the conventional cell.", "The remaining notes are on the crystal's structure and ground state.", "The gap in r²SCAN is typically 20 to 30% too narrow, by our tests."], "caution": "Some of these results are doubtful; see the notes after them.", "values": {"conductivity_W_per_m_K": 2.0, "conductivity_by_axis_W_per_m_K": {"a": 2.2, "b": 2.3, "c": 2.1}, "principal_conductivities_W_per_m_K": [1.5, 2.0, 2.6], "isotopically_pure_conductivity_W_per_m_K": 2.1, "conductivity_in_100_nm_grains_W_per_m_K": 1.9, "conductivity_by_axis_within_one_100_nm_grain_W_per_m_K": {"a": 2.0, "b": 2.1, "c": 1.9}, "frequency_below_which_heat_is_carried_in_100_nm_grains_cm-1": {"50%": 80, "90%": 266}, "percent_of_heat_by_the_lowest_three_branches_in_100_nm_grains": 66, "lattice_thermal_diffusivity_mm2_per_s": 0.65, "isochoric_heat_capacity_MJ_per_m3_K": 3.17, "heat_carriers": {"median_free_path_nm": 7.3, "median_speed_km_per_s": 3.3, "median_lifetime_ps": 1.7, "percent_of_heat_capacity_that_carries_half_the_heat": 0.71}, "frequency_below_which_heat_is_carried_cm-1": {"50%": 78, "90%": 244}, "percent_of_heat_by_frequency_cm-1": {"0 to 50": 20, "50 to 100": 46, "100 to 150": 13, "150 to 200": 7, "200 to 250": 4, "250 to 300": 2, "300 to 350": 2, "350 to 400": 2, "over 400": 4}, "percent_of_heat_by_branch": {"1": 21, "2": 27, "3": 21, "4": 3, "5": 2, "6": 3, "7 to 60": 23}, "modes_that_carry_the_most_heat": [{"branch": 3, "at": "q = (0, 1/7, 0)", "equivalent_wavevectors": 2, "frequency_cm-1": 61, "speed_km_per_s": 7.7, "lifetime_ps": 4.2, "percent_of_heat": 3.4}, {"branch": 3, "at": "q = (1/7, 0, 0)", "equivalent_wavevectors": 2, "frequency_cm-1": 54, "speed_km_per_s": 7.4, "lifetime_ps": 4.3, "percent_of_heat": 3.4}, {"branch": 3, "at": "q = (1/7, −1/7, 0)", "equivalent_wavevectors": 2, "frequency_cm-1": 79, "speed_km_per_s": 7.8, "lifetime_ps": 3.0, "percent_of_heat": 2.6}, {"branch": 1, "at": "q = (0, 1/7, 0)", "equivalent_wavevectors": 2, "frequency_cm-1": 23, "speed_km_per_s": 2.9, "lifetime_ps": 23, "percent_of_heat": 2.6}, {"branch": 2, "at": "q = (1/7, 0, 0)", "equivalent_wavevectors": 2, "frequency_cm-1": 30, "speed_km_per_s": 3.6, "lifetime_ps": 10, "percent_of_heat": 1.9}, {"branch": 2, "at": "q = (0, 1/7, 0)", "equivalent_wavevectors": 2, "frequency_cm-1": 29, "speed_km_per_s": 3.6, "lifetime_ps": 11, "percent_of_heat": 1.9}, {"branch": 2, "at": "q = (1/7, −1/7, 0)", "equivalent_wavevectors": 2, "frequency_cm-1": 43, "speed_km_per_s": 4.5, "lifetime_ps": 6.4, "percent_of_heat": 1.8}, {"branch": 3, "at": "q = (0, 0, 1/7)", "equivalent_wavevectors": 2, "frequency_cm-1": 58, "speed_km_per_s": 7.2, "lifetime_ps": 2.5, "percent_of_heat": 1.8}], "heat_capacity_weighted_anharmonic_linewidth_percent_of_frequency": 5.0, "cubic_forces_at_classical_thermal_displacements_percent_of_harmonic": 18, "four_phonon_percent_of_heat_carrying_phonons_scattering": 16, "tunnelling_percent_of_conductivity": 32}, "structure": {"cell": {"a": 6.132, "b": 6.361, "c": 6.36, "alpha": 92.44, "beta": 107.81, "gamma": 107.58}, "sites": [["Y", "2i", 0.0507, 0.2699, 0.3399], ["Y", "2i", 0.4412, 0.8182, 0.2215], ["B", "2i", 0.0213, 0.2388, 0.785], ["B", "2i", 0.4828, 0.2788, 0.2664], ["O", "2i", 0.0392, 0.775, 0.027], ["O", "2i", 0.0897, 0.6446, 0.3699], ["O", "2i", 0.1531, 0.1255, 0.7179], ["O", "2i", 0.3693, 0.1282, 0.3852], ["O", "2i", 0.3832, 0.7957, 0.8396], ["O", "2i", 0.4391, 0.474, 0.2573]], "relaxed_in": "r²SCAN", "starting_structure": "a guess, made by putting other elements into another crystal's structure, and relaxing or resizing it with learned potentials"}, "ground_state": {"method": "r²SCAN", "program": "dft", "energy_above_hull_meV_per_atom": 23, "magnetic_order": "none"}, "notes_on_the_results": {"notes": ["The direction of the lowest principal value lies 30° from the normal to b and c.", "The conductivity would be 15% higher without four-phonon scattering, and unchanged in the relaxation-time approximation.", "Our own correction for the longest sound waves, which phono3py's mesh samples poorly, gives 11% of the conductivity.", "The grains' walls are taken to scatter every phonon. The conductivity in grains includes 0.66 W/(m K) of tunnelling, which was calculated again with the walls' scattering added to the modes' widths. The values by axis within one grain include tunnelling.", "Tunnelling isn't calculated again for the mean values without four-phonon scattering and with one isotope of each element, but is held at 0.66 W/(m K).", "By the fitted force constants, the lowest optical mode at Γ is 100 cm⁻¹, with 72% of its kinetic energy on Y (50% on Y1 and 21% on Y2) and 25% on O (12% on O6); and the lowest mode of the waves that double the cell, at q = (0, 1/2, 0), is 60 cm⁻¹, with 69% of its kinetic energy on Y (40% on Y1 and 29% on Y2) and 25% on O. A mode can be low because its atoms are heavy, so these shares needn't show which atom is held most loosely.", "At 600 K its phonons are strongly damped. Heat then also shifts their frequencies, which is left out, and can change the value by a third or more.", "A separate calculation of its harmonic spectrum, by frozen waves, found no imaginary mode at its own wavevectors.", "The remaining notes are on the crystal's structure and ground state.", "The crystal lies 23 meV per atom above another structure of this formula, one from the Materials Project in space group Cmcm."]}, "run_times": {"this_property": ["Drawing of randomly displaced supercells: 4 s on 4 vCPUs (AMD EPYC).", "r²SCAN single point, 124 runs: from 5 s to 35 s (both of those: 80 atoms, 4 k-points) on 16 vCPUs (Intel Xeon), summing to 25 min.", "r²SCAN single point, 22 runs: from 14 s (60 atoms, 4 k-points) to 23 s (100 atoms, 2 k-points) on 4 vCPUs (Intel Xeon), summing to 6.2 min.", "r²SCAN DFPT permittivity and Born charges with their ground state (20 atoms, 48 k-points, further k-points of its own for the field's response): 13 s on 16 vCPUs (Intel Xeon).", "phono3py and FourPhonon, phonon Boltzmann transport with three-phonon scattering and randomly sampled four-phonon processes, after a fit of force constants to given forces (20 atoms, 343 three-phonon q-points): 20 min on 16 vCPUs (AMD EPYC).", "Together these used 12 vCPU-hours."]}}